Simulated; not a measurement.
{"fragment": "O2", "formula": "O2", "face": "NiSi(010)", "about": "Part of a network of reactions for the thermal atomic layer deposition of NiSi on itself. The slab was cut from the crystal at rev-vdW-DF2's lattice (a = 5.156, b = 3.364, c = 5.600 Å), and is 6.7 Å thick, with its lowest 40% of atoms held and Ni and Si outermost. In rev-vdW-DF2 its surface energy is 16% above that of the lowest face that was tried, (111), at chemical potentials midway between those of the film's equilibria with its two neighbouring solids. In rev-vdW-DF2's tests of this slab with Cl, CO and an adatom, a finer k-mesh than the energies' moved an energy of adsorption by up to 0.01 eV (0.9%), a wider cell (where the site was the same) by 0.05 eV (3.9%), and more held layers by 0.03 eV (2.3%), where the percentages are of those energies' mean size. Large adsorbates in the wide cell also shift the top atoms sideways, by up to 0.5 Å, which those tests don't cover. ", "method": "Plane-wave PAW DFT. rev-vdW-DF2 made the structures and vibrations, from starts that learned potentials proposed, and r²SCAN+rVV10, optB88-vdW and RPBE are single points on those structures. optB88-vdW is close kin to rev-vdW-DF2, so their agreement shows little, and RPBE has no dispersion, so it binds large fragments too weakly. A star marks what is adsorbed. Each fragment is alone in its cell on a clean face, where a film that grows is crowded and rough. Energies are electronic, with no zero-point energy unless they say so. The slab is Ni40Si40, with its lowest 32 atoms held, in a cell of 1.16 nm² by 22.5 Å, with a dipole correction. Its k-mesh is 2×2 shifted for structures and 3×3 shifted for energies, which are extrapolated from a Gaussian smearing of 0.2 eV. Each energy had a search for lower electronic states. rev-vdW-DF2's also tested for a magnet, and the other methods have spin only where it found one. Free molecules and solids were relaxed in rev-vdW-DF2 too, in cells and meshes of their own, and each method has one cutoff for them and the slab. Atoms count as bonded within 1.22 times the sum of their covalent radii plus 0.1 Å, and hollows of different stacking aren't told apart. Wavenumbers are with the slab held still, so by the reduced mass the stretch of a bond to one of its atoms is too low, by up to about half where that atom is much the lighter.", "search": "The learned potential PET-MAD relaxed 40 starts, which were made by bringing the free molecule down onto the face, and as that could put its centre on the slab, 24 more that were docked. It then tried 16 changes to the lowest. Another learned potential relaxed 48 more starts. DFT relaxed 3 of the proposed structures.", "known_errors": ["Against 9 binding energies of H, O and small molecules on Ru, Rh and Ir, derived from measurements, the mean absolute error was 0.33 eV (29% of the mean size) in rev-vdW-DF2, 0.49 (43%) in r²SCAN+rVV10, 0.33 (29%) in optB88-vdW and 0.29 (25%) in RPBE. In rev-vdW-DF2, all of them were too strong. RPBE's error is mostly that of NH₃ and two alkanes, which it binds too weakly or not at all. In rev-vdW-DF2, 7 differences between them of over 0.2 eV (0.61 on average) were 25% off, and 100% had the right sign. So rev-vdW-DF2 missed our pass mark (0.2 eV and 25%, with differences under 50% off and 85% right in sign). Trends between faces are barely tested. No measured case had a halogen, a precursor or a large ligand, or was on Mo or a compound.", "A random 75 early fragments were searched again, about three times as hard and from another seed. In rev-vdW-DF2 that found a state over 0.1 eV lower (3% of a mean formation energy) in 6 of them, by at most 0.8 eV. The larger ones among them had had about 50 to 65 starts on PET-MAD, where later ones have 112."], "first_starts_that_became_something_else_on_PET-MAD": {"2 O*": 34}, "adsorption_energy_eV": {"reaction": "O2(g) → O2*", "unpaired_electrons_in_the_gas": 2, "rev-vdW-DF2": -3.28, "r²SCAN+rVV10": -3.41, "optB88-vdW": -3.37, "RPBE": -2.56, "range": "0.85 eV, 27% of their mean size (0.13 eV without RPBE)", "signs": "agree"}, "formation_energy_eV": {"reaction": "2 H2O(g) → O2* + 2 H2(g)", "rev-vdW-DF2": 1.57, "r²SCAN+rVV10": 1.56, "optB88-vdW": 1.4, "RPBE": 2.16, "range": "0.76 eV, 45% of their mean size (0.17 eV without RPBE)", "signs": "agree"}, "desorption": {"about": "Whole, by detailed balance with an ideal gas, assuming that every collision sticks with no barrier, on 15 sites a nm². It may react sooner. The adsorbate's atoms vibrate harmonically on a rigid slab, with imaginary modes and those under 50 cm⁻¹ raised to that, which understates the entropy of what is loosely bound.", "°C": [200, 300, 400], "rev-vdW-DF2_zero_point_change_on_adsorbing_eV": 0.04, "free_energy_of_adsorption_at_10_Pa_eV": {"rev-vdW-DF2": [-2.08, -1.83, -1.59], "r²SCAN+rVV10": [-2.21, -1.96, -1.72], "optB88-vdW": [-2.17, -1.92, -1.68], "RPBE": [-1.36, -1.12, -0.88]}, "log10_rate_constant_per_s": {"rev-vdW-DF2": [-18.0, -12.0, -7.8], "r²SCAN+rVV10": [-19.4, -13.2, -8.8], "optB88-vdW": [-18.9, -12.8, -8.5], "RPBE": [-10.4, -5.7, -2.5], "range": [9.0, 7.5, 6.3], "range_without_RPBE": [1.4, 1.2, 1.0]}}, "in_rev-vdW-DF2": {"bonded": "O to 1 Si (×2)", "bonds_to_the_slab_Å": {"O1–Si(s)": [1.71], "O2–Si(s)": [1.72]}, "own_bonds_Å": {"O1–O2": 1.53}, "bader_charge_e": -1.66, "bader_charges_e": {"O1": -0.84, "O2": -0.83}, "work_function_eV": {"clean": 5.01, "with_it": 5.33}, "largest_move_of_a_slab_atom_Å": 0.15, "wavenumbers_cm-1": "114 151 259 507 534 566", "structure_Å": "O1 0.00 0.00 1.45; O2 -0.19 -1.52 1.38; Si(s) 0.82 0.54 0.05; Si(s) -1.21 -1.84 0.03"}, "doubts": ["Some of these results are doubtful; see the notes after them."], "notes_on_the_results": {"doubts": ["In DFT 1 of its 3 starts didn't stay whole, and the lowest of those became 2 O*, so this minimum may be a high and short-lived one, whose energy is no guide to how strongly the face binds it."]}, "run_times": ["a search for a fragment's poses with the learned potential PET-MAD (82 atoms): 422 s on 16 vCPUs (AMD EPYC).", "relaxations with a learned potential, and not DFT (82 atoms): 7 s on one shared H100.", "rev-vdW-DF2 relaxation of a slab, 4 runs (80 to 82 atoms): 40 to 163 s each on 16 vCPUs (AMD EPYC, Intel Xeon).", "rev-vdW-DF2 single point on a slab, with a search for lower electronic states, 3 runs (80 to 82 atoms): 25 to 288 s each on 16 vCPUs (AMD EPYC, Intel Xeon).", "r²SCAN+rVV10 single point on a slab, with a search for lower electronic states, 2 runs (80 to 82 atoms): 243 to 272 s each on 16 vCPUs (Intel Xeon).", "optB88-vdW single point on a slab, with a search for lower electronic states, 2 runs (80 to 82 atoms): 48 to 51 s each on 16 vCPUs (Intel Xeon).", "RPBE single point on a slab, with a search for lower electronic states, 2 runs (80 to 82 atoms): 28 to 53 s each on 16 vCPUs (AMD EPYC, Intel Xeon).", "rev-vdW-DF2 force constants of an adsorbate by finite differences in the DFT code (82 atoms): 340 s on 16 vCPUs (Intel Xeon)."]}